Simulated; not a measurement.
{"formula": "GeO2", "space_group": "P4_2/mnm", "property": "band gap", "method": {"name": "HSE06, without phonons or spin–orbit coupling, but for the values that name the coupling", "program": "dft", "known_error": "In our tests on 31 oxides and halides of Zn, Cd, Ga, In, Ge, Sn or Sb, HSE06's gap was nearly always narrower than the measured one, by 0.55 eV on average."}, "values": {"band_gap_eV": 3.74, "gap_type": "direct", "valence_top_at": "Γ", "conduction_bottom_at": "Γ", "least_direct_gap_eV": 3.74, "band_gap_with_spin_orbit_eV": 3.75}, "measured": ["The measured band gap is 4.68 eV, at 10 K, by optical absorption, taken here to be of the form with space group P4_2/mnm (quoted by Niedermeier et al., arXiv:2011.08928, 2020).", "A measured gap includes the effects of vibrations and of spin–orbit coupling, which usually narrow it, and an optical one is lower again by the exciton's binding. Where the gap is indirect, a value that isn't said to be direct or indirect may be the lowest direct gap.", "Measured: band gap 4.68 eV (rutile, 10 K, optical absorption).", "Measured: band gap 4.6 eV (rutile)."], "structure": {"cell": {"a": 4.411, "c": 2.87}, "sites": [["Ge", "2a", 0, 0, 0], ["O", "4f", 0.306, 0.306, 0]], "relaxed_in": "r²SCAN", "starting_structure": "a calculated one from the Materials Project"}, "ground_state": {"method": "r²SCAN", "program": "dft", "energy_above_hull_meV_per_atom": 0, "band_gap_eV": 2.51, "magnetic_order": "none"}, "notes_on_the_results": {"notes": ["The gap with spin–orbit coupling is HSE06's, plus the 0.01 eV that the coupling adds to the gap in r²SCAN on this structure.", "The remaining notes are on the crystal's structure and ground state.", "The crystal's relaxation began in space group Pnnm with 6 atoms in the primitive cell, and ended within 0.03 Å of the higher symmetry of space group P4_2/mnm."]}, "run_times": {"this_property": ["HSE06 single point (6 atoms, 200 k-points): 8 s on 16 vCPUs (AMD EPYC).", "r²SCAN+SOC single point with band energies (6 atoms, 160 k-points, with a search for the band edges): 6 s on 16 vCPUs (AMD EPYC).", "Together these used 3.7 vCPU-minutes.", "Of these, the runs added for a study of the band edges with spin–orbit coupling used 96 vCPU-seconds."]}}